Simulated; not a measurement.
{"series": "Crystals in R-3m with 6 P and 2 X in the primitive cell: Hall coefficients", "what_changes": "the element X, and at times its site or the structure's type", "about": "These values are gathered from the members' own records, and the series may have further members that aren't given here. A pair of members is compared in the methods that have both. The methods disagree on it if two put it in opposite orders, each by more than any stated margin, and it's otherwise too close to tell if one is within that margin. Signs are counted likewise. A percentage is null where the mean size is within the margin. Agreement between methods doesn't show that they're right.", "quantities": [{"quantity": "the mean weak-field Hall coefficient at 295 K, for equal mean free paths, in 1e-10 m³/C", "methods_and_checks": ["Plane-wave PAW DFT, on perfect crystals at zero pressure, some of which may really be disordered, or stable only at another pressure or temperature. The main method is r²SCAN. Every method takes the main one's 0 K lattice. The transport is semiclassical, and the scattering isn't calculated: all states are assumed to have equal paths. The mean is a third of the Hall tensor's trace, and is negative for electrons. Our Hall coefficients missed their lab check, which was fixed beforehand for equal paths. In 15 nonmagnetic compounds at room temperature, two of them silicides and none an aluminide, the main method's differed from the measured ones by a median 59%, with one sign wrong, and 5 of 14 elements' signs were wrong too. For equal times the compounds' differed by 57%, with no sign wrong. With the phonons' own scattering they differed by 39%, with no sign wrong, in the 14 that gave a value. Most of the measurements are of films or were read off figures, and three doubtful ones were left out. Other studies of three of our worst misses, which we looked for only afterwards, differ from those used by up to tenfold and lie nearer to ours, so these figures may overstate our errors up to twofold."], "members": [{"member": "GeP3 (R-3m)", "r²SCAN": -2.22, "PBEsol": -2.2, "LAK": -2.22, "HSE06": -2.26, "r²SCAN with spin–orbit coupling": -2.22}, {"member": "InP3 (R-3m)", "note": "In LAK its Fermi surface is small, so a slight shift of its bands or slight doping could change these values greatly. The mean Hall coefficient's sign depends on the scattering: r²SCAN's for equal paths is the opposite of that for equal times and the phonons' own scattering in r²SCAN, and so may be wrong. In r²SCAN its bands' parts of the mean Hall coefficient for equal paths nearly cancel, so unequal scattering could change even its sign.", "r²SCAN": 16.0, "PBEsol": 15.8, "LAK": 9.71, "HSE06": 8.62, "r²SCAN with spin–orbit coupling": 15.8}, {"member": "SnP3 (R-3m)", "r²SCAN": -2.29, "PBEsol": -2.35, "LAK": -2.24, "HSE06": -2.34, "r²SCAN with spin–orbit coupling": -2.28}], "agreement": {"margin": 0.05, "all methods": {"on_each_member's_sign": {"agree": 3, "disagree": 0}, "on_each_pair's_order": {"agree": 2, "disagree": 0, "too_close_to_tell": 1}}, "PBEsol against r²SCAN": {"on_each_member's_sign": {"agree": 3, "disagree": 0}, "on_each_pair's_order": {"agree": 3, "disagree": 0}, "mean_difference": -0.08, "mean_absolute_difference_as_percent_of_the_mean_size": 1.4, "mean_absolute_difference_in_changes_between_members_as_percent_of_their_mean_size": 1.2}, "LAK against r²SCAN": {"on_each_member's_sign": {"agree": 3, "disagree": 0}, "on_each_pair's_order": {"agree": 2, "disagree": 0, "too_close_to_tell": 1}, "mean_difference": -2.08, "mean_absolute_difference_as_percent_of_the_mean_size": 30.9, "mean_absolute_difference_in_changes_between_members_as_percent_of_their_mean_size": 34.7}, "HSE06 against r²SCAN": {"on_each_member's_sign": {"agree": 3, "disagree": 0}, "on_each_pair's_order": {"agree": 3, "disagree": 0}, "mean_difference": -2.49, "mean_absolute_difference_as_percent_of_the_mean_size": 36.4, "mean_absolute_difference_in_changes_between_members_as_percent_of_their_mean_size": 40.1}, "r²SCAN with spin–orbit coupling against r²SCAN": {"on_each_member's_sign": {"agree": 3, "disagree": 0}, "on_each_pair's_order": {"agree": 3, "disagree": 0}, "mean_difference": -0.0633, "mean_absolute_difference_as_percent_of_the_mean_size": 1.0, "mean_absolute_difference_in_changes_between_members_as_percent_of_their_mean_size": 1.1}}}, {"quantity": "the mean weak-field Hall coefficient at 295 K, for equal relaxation times, in 1e-10 m³/C", "methods_and_checks": ["Plane-wave PAW DFT, on perfect crystals at zero pressure, some of which may really be disordered, or stable only at another pressure or temperature. The main method is r²SCAN. Every method takes the main one's 0 K lattice. The transport is semiclassical, and the scattering isn't calculated: all states are assumed to have equal times. The mean is a third of the Hall tensor's trace, and is negative for electrons. Our Hall coefficients missed their lab check, which was fixed beforehand for equal paths. In 15 nonmagnetic compounds at room temperature, two of them silicides and none an aluminide, the main method's differed from the measured ones by a median 59%, with one sign wrong, and 5 of 14 elements' signs were wrong too. For equal times the compounds' differed by 57%, with no sign wrong. With the phonons' own scattering they differed by 39%, with no sign wrong, in the 14 that gave a value. Most of the measurements are of films or were read off figures, and three doubtful ones were left out. Other studies of three of our worst misses, which we looked for only afterwards, differ from those used by up to tenfold and lie nearer to ours, so these figures may overstate our errors up to twofold."], "members": [{"member": "GeP3 (R-3m)", "r²SCAN": -5.13, "PBEsol": -4.93, "LAK": -5.36, "HSE06": -5.32, "r²SCAN with spin–orbit coupling": -5.13}, {"member": "InP3 (R-3m)", "note": "In LAK its Fermi surface is small, so a slight shift of its bands or slight doping could change these values greatly. The mean Hall coefficient's sign depends on the scattering: r²SCAN's for equal paths is the opposite of that for equal times and the phonons' own scattering in r²SCAN, and so may be wrong. In r²SCAN its bands' parts of the mean Hall coefficient for equal paths nearly cancel, so unequal scattering could change even its sign.", "r²SCAN": -69.9, "PBEsol": -36.4, "LAK": -152.0, "HSE06": -108.0, "r²SCAN with spin–orbit coupling": -70.2}, {"member": "SnP3 (R-3m)", "r²SCAN": -7.21, "PBEsol": -6.93, "LAK": -7.38, "HSE06": -7.12, "r²SCAN with spin–orbit coupling": -7.23}], "agreement": {"margin": 0.05, "all methods": {"on_each_member's_sign": {"agree": 3, "disagree": 0}, "on_each_pair's_order": {"agree": 3, "disagree": 0}}, "PBEsol against r²SCAN": {"on_each_member's_sign": {"agree": 3, "disagree": 0}, "on_each_pair's_order": {"agree": 3, "disagree": 0}, "mean_difference": 11.3, "mean_absolute_difference_as_percent_of_the_mean_size": 41.3, "mean_absolute_difference_in_changes_between_members_as_percent_of_their_mean_size": 51.4}, "LAK against r²SCAN": {"on_each_member's_sign": {"agree": 3, "disagree": 0}, "on_each_pair's_order": {"agree": 3, "disagree": 0}, "mean_difference": -27.5, "mean_absolute_difference_as_percent_of_the_mean_size": 100.3, "mean_absolute_difference_in_changes_between_members_as_percent_of_their_mean_size": 126.5}, "HSE06 against r²SCAN": {"on_each_member's_sign": {"agree": 3, "disagree": 0}, "on_each_pair's_order": {"agree": 3, "disagree": 0}, "mean_difference": -12.7, "mean_absolute_difference_as_percent_of_the_mean_size": 46.7, "mean_absolute_difference_in_changes_between_members_as_percent_of_their_mean_size": 59.0}, "r²SCAN with spin–orbit coupling against r²SCAN": {"on_each_member's_sign": {"agree": 3, "disagree": 0}, "on_each_pair's_order": {"agree": 3, "disagree": 0}, "mean_difference": -0.107, "mean_absolute_difference_as_percent_of_the_mean_size": 0.4, "mean_absolute_difference_in_changes_between_members_as_percent_of_their_mean_size": 0.5}}}, {"quantity": "the mean weak-field Hall coefficient at 295 K, for the phonons' own scattering, in 1e-10 m³/C", "methods_and_checks": ["Plane-wave PAW DFT, on perfect crystals at zero pressure, some of which may really be disordered, or stable only at another pressure or temperature. The main method is r²SCAN. The linearised Boltzmann equation was solved at 295 K, at each functional's own 0 K lattice and without spin–orbit coupling, with harmonic phonons and their couplings from density-functional perturbation theory. It leaves out thermal expansion, anharmonicity, defects and all other scattering. The mean is a third of the Hall tensor's trace, and is negative for electrons. Our Hall coefficients missed their lab check, which was fixed beforehand for equal paths. In 15 nonmagnetic compounds at room temperature, two of them silicides and none an aluminide, the main method's differed from the measured ones by a median 59%, with one sign wrong, and 5 of 14 elements' signs were wrong too. For equal times the compounds' differed by 57%, with no sign wrong. With the phonons' own scattering they differed by 39%, with no sign wrong, in the 14 that gave a value. Most of the measurements are of films or were read off figures, and three doubtful ones were left out. Other studies of three of our worst misses, which we looked for only afterwards, differ from those used by up to tenfold and lie nearer to ours, so these figures may overstate our errors up to twofold."], "members": [{"member": "GeP3 (R-3m)", "r²SCAN": -6.04}, {"member": "InP3 (R-3m)", "note": "In LAK its Fermi surface is small, so a slight shift of its bands or slight doping could change these values greatly.", "r²SCAN": -43.8}, {"member": "SnP3 (R-3m)", "r²SCAN": -9.09}]}, {"quantity": "the transverse magnetoresistance at 295 K, in 10 T and for a path of 10 nm, in %", "methods_and_checks": ["Plane-wave PAW DFT, on perfect crystals at zero pressure, some of which may really be disordered, or stable only at another pressure or temperature. The main method is r²SCAN. Every method takes the main one's 0 K lattice. The transport is semiclassical, and the scattering isn't calculated: all states are assumed to have equal paths. It's a mean over three axes at right angles, and has no lab check."], "members": [{"member": "GeP3 (R-3m)", "r²SCAN": 0.69, "PBEsol": 0.79, "LAK": 0.58, "HSE06": 0.63, "r²SCAN with spin–orbit coupling": 0.69}, {"member": "InP3 (R-3m)", "note": "In LAK its Fermi surface is small, so a slight shift of its bands or slight doping could change these values greatly.", "r²SCAN": 2.4, "PBEsol": 2.5, "LAK": 1.9, "HSE06": 1.9, "r²SCAN with spin–orbit coupling": 2.4}, {"member": "SnP3 (R-3m)", "r²SCAN": 0.51, "PBEsol": 0.61, "LAK": 0.4, "HSE06": 0.46, "r²SCAN with spin–orbit coupling": 0.51}], "agreement": {"margin": 0.01, "all methods": {"on_each_member's_sign": {"agree": 3, "disagree": 0}, "on_each_pair's_order": {"agree": 3, "disagree": 0}}, "PBEsol against r²SCAN": {"on_each_member's_sign": {"agree": 3, "disagree": 0}, "on_each_pair's_order": {"agree": 3, "disagree": 0}, "mean_difference": 0.1, "mean_absolute_difference_as_percent_of_the_mean_size": 8.3, "mean_absolute_difference_in_changes_between_members_as_percent_of_their_mean_size": 0.0}, "LAK against r²SCAN": {"on_each_member's_sign": {"agree": 3, "disagree": 0}, "on_each_pair's_order": {"agree": 3, "disagree": 0}, "mean_difference": -0.24, "mean_absolute_difference_as_percent_of_the_mean_size": 20.0, "mean_absolute_difference_in_changes_between_members_as_percent_of_their_mean_size": 20.6}, "HSE06 against r²SCAN": {"on_each_member's_sign": {"agree": 3, "disagree": 0}, "on_each_pair's_order": {"agree": 3, "disagree": 0}, "mean_difference": -0.203, "mean_absolute_difference_as_percent_of_the_mean_size": 16.9, "mean_absolute_difference_in_changes_between_members_as_percent_of_their_mean_size": 23.8}, "r²SCAN with spin–orbit coupling against r²SCAN": {"on_each_member's_sign": {"agree": 3, "disagree": 0}, "on_each_pair's_order": {"agree": 3, "disagree": 0}, "mean_difference": 0.0, "mean_absolute_difference_as_percent_of_the_mean_size": 0.0, "mean_absolute_difference_in_changes_between_members_as_percent_of_their_mean_size": 0.0}}}]}